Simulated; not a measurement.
{"formula": "NaCu(SO4)F", "space_group": "C2/c", "property": "refractive index and optical absorption", "method": {"name": "r²SCAN by independent particles, moved to HSE06's gap, without excitons, local fields, phonons or spin–orbit coupling", "program": "dft", "known_error": "We have no test on magnets, and in our tests on 54 other crystals with direct gaps over 1.2 eV, it missed the refractive index measured below the gap by 3% on average."}, "notes": ["The onsets share the error of HSE06's gap. In our tests on nine magnetic oxides of copper, HSE06's gap was always wider than the measured one, by 1.4 eV on average.", "Coordinates of k are in the reciprocal axes of the conventional cell.", "The remaining notes are on the crystal's structure and ground state.", "r²SCAN can choose the wrong magnetic order, or give one to a crystal that really has none."], "caution": "Some of these results are doubtful; see the notes after them.", "structure": {"cell": {"a": 6.784, "b": 8.517, "c": 6.839, "beta": 109.41}, "sites": [["Na", "4e", 0, 0.3508, 0.25], ["Cu", "4a", 0, 0, 0], ["S", "4e", 0, 0.6985, 0.25], ["O", "8f", 0.1148, 0.1982, 0.6453], ["O", "8f", 0.1488, 0.4006, 0.9059], ["F", "4e", 0, 0.0926, 0.25]], "relaxed_in": "r²SCAN", "starting_structure": "a calculated one from the Materials Project"}, "values": {"refractive_index_at_long_wavelengths": 1.62, "electronic_permittivity": 2.61, "refractive_index_at_589_nm": 1.64, "refractive_index_at_589_nm_by_polarisation": {"at 8° from a": 1.56, "along b": 1.67, "nearly perpendicular to the ab plane": 1.68}, "birefringence_at_long_wavelengths": 0.102, "birefringence_at_589_nm": 0.119, "abbe_number": 42, "onset_of_direct_absorption_at_1_per_μm_eV": 4.39, "onset_above_band_gap_eV": 0.03, "onset_of_direct_absorption_at_10_per_μm_eV": 4.86, "direct_absorption_at_589_nm_per_μm": 0, "efficiency_of_an_ideal_solar_cell_0.5_μm_thick_by_direct_absorption_percent": 0.0}, "ground_state": {"method": "r²SCAN", "program": "dft", "energy_above_hull_meV_per_atom": 0, "magnetic_order": "antiferromagnetic"}, "notes_on_the_results": {"notes": ["Every transition is moved up by 2.71 eV, which makes the least direct gap 4.39 eV, as in HSE06. The band gap in HSE06 is 4.36 eV, and without phonons nothing is absorbed between the two.", "The transition across r²SCAN's least direct gap, at a point near k = (0.61, 0.38, −0.44), is forbidden or nearly so: its Kane energy 2|p|²/m is under 0.01 eV. No transition at that point up to 3.0 eV higher has a mean Kane energy of 1 eV.", "The polarisations' onsets lie close together: their spread, from where one reaches 1 per μm to where all do, is 0.01 eV.", "Up to 11 eV, the mean ε₂, smoothed, has peaks of 1.3 at 5.1 eV, 1.4 at 5.9 eV, 0.74 at 7.3 eV and 0.70 at 9.6 eV.", "The shift exceeds the gap that it corrects, so the strength of the absorption near the edge is uncertain. Where that absorption is strong, the index is uncertain too, even at long wavelengths. In a magnet one shift for all transitions is crude, and those within an ion's own shell, which colour many such crystals, are missing. Local fields, which are strong in a molecule or a molecular ion, would lower the index most along its bonds, and can halve the birefringence.", "The remaining notes are on the crystal's structure and ground state.", "Without a U, the gap in r²SCAN of a compound with moments on an open d shell can be several times too narrow."]}, "run_times": {"this_property": ["HSE06 single point with band energies (16 atoms, 45 k-points, bands at 7 k-points, spin-polarised): 53 s on 16 vCPUs (AMD EPYC).", "r²SCAN single point with independent-particle optics, 2 runs (16 atoms, 245 k-points, spin-polarised): 51 s (1 k-point for the optics, 23 empty bands) and 6.4 min (44 empty bands) on 16 vCPUs (AMD EPYC).", "Together these used 2.2 vCPU-hours."]}}